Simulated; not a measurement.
{"formula": "BaYZn2", "space_group": "P4/mmm", "property": "optical response and colour of a metal", "method": {"name": "r²SCAN", "program": "dft", "known_error": "In our tests on 21 metals, its reflectance near 633 nm missed the measured one by 4 percentage points in the median, but by 19 to 28 in copper, TiN and AuAl₂, and in an earlier test by 38 in VN."}, "notes": ["The spectrum is that of independent particles, without local fields or spin–orbit coupling. The free electrons' damping isn't calculated, but taken as 0.1 eV. The transitions between bands are smeared by 0.1 eV, and their lifetimes, which would smooth peaks and dips, are left out.", "A reflectance is a flat surface's at normal incidence, and the colour is that of its mirror reflection in daylight. They and ε are means over polarisations. The film is free-standing and has that mean ε, and the sunlight is AM1.5G. The sphere is far smaller than the wavelength, and a value for a range is a mean over photon energy.", "The lowest plasmon is taken as the first energy at which ε₁ rises through zero with an ε₂ under 2, or under 5 if that zero is sharp. The strongest peak of energy loss can lie far higher. Over 8 eV ε₁ often grazes zero, so the plasmon can be many eV wide, and another zero could have counted. Its energy hasn't been tested against measurement."], "values": {"unscreened_plasma_energy_of_free_electrons_eV": 4.12, "least_unscreened_plasma_energy_over_polarisations_eV": 3.19, "polarisation_of_plasmon_and_onset": "across c", "lowest_plasmon_eV": 10.71, "interband_onset_eV": null, "reflectance_percent": {"450 nm": 54, "550 nm": 54, "633 nm": 52, "650 nm": 52}, "permittivity_at_633_nm": {"ε1": -2.0, "ε2": 16}, "interband_ε2": {"0.5 eV": 40, "0.75 eV": 34, "1 eV": 23, "1.25 eV": 16, "1.5 eV": 18, "2 eV": 16, "3 eV": 7.1, "5 eV": 3.9}, "plasmonic_quality_−ε1/ε2_at_633_nm": 0.12, "colour_CIELAB": {"L*": 78, "a*": -2, "b*": 0, "C*": 2}, "sunlight_absorbed_by_an_opaque_piece_percent": 43, "daylight_through_a_10_nm_film_percent": 29, "width_of_hyperbolic_range_eV": 0.0, "absorption_of_a_small_sphere_in_water_um2_per_um3": {"400 to 700 nm": 24, "700 to 1350 nm": 7.7}, "mean_interband_ε2_from_800_to_2500_nm": 25}, "structure": {"cell": {"a": 3.769, "c": 7.72}, "sites": [["Ba", "1a", 0, 0, 0], ["Y", "1b", 0, 0, 0.5], ["Zn", "2h", 0.5, 0.5, 0.31]], "relaxed_in": "r²SCAN", "starting_structure": "a calculated one from the Alexandria database"}, "ground_state": {"method": "r²SCAN", "program": "dft", "energy_above_hull_meV_per_atom": 86, "magnetic_order": "none"}, "notes_on_the_results": {"notes": ["The free electrons' plasma energy is 4.12 eV (4.5 across c and 3.2 along c). The plasmon is given for light polarised across c, where the crystal conducts best. That polarisation's ε₁ first rises through zero at 1.33 eV, but with an ε₂ of 16 that is too damped to count as a plasmon. The lowest zero that is sharp, or has little loss, is the plasmon at 10.71 eV.", "Up to 8 eV, the mean ε₂ of the transitions between bands has a local peak of 9.2 at 3.7 eV. For light polarised across c, the ε₂ of the transitions between bands is already over 1 at 0.3 eV, the lowest energy that is looked at, so no onset is given. A clear window, in which it stays under 1 just above the plasmon, is looked for only where the plasmon lies under 5 eV.", "At 633 nm, depending on the polarisation, it reflects 55% across c and 47% along c, a contrast of 8 points.", "Between 0.5 and 5 eV, a small sphere of it in water absorbs with its most prominent peak at 3.13 eV, where its cross-section for each volume is 49 μm² per μm³ and ε is −2.7 + 5.6i for the polarisation that absorbs most. By 5 eV that cross-section has risen further, to 129. The sphere's plasmon needs ε₁ near −3.5 and a small ε₂.", "From 2.70 eV to 3.48 eV, ε₁ is negative for one polarisation and positive for another, and that is the widest of several such stretches. But to count as hyperbolic it has to be larger in size than ε₂ in both, and no such range is 0.05 eV wide. Within that stretch it comes nearest at 3.28 eV, where ε is −1.5 + 5.7i across c and 2.7 + 9.6i along c."]}, "run_times": {"this_property": ["r²SCAN single point with independent-particle optics (4 atoms, 512 k-points, 66 bands, k·p interpolation between the k-points): 49 s on 4 vCPUs (Intel Xeon)."]}}